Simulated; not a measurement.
{"material": "amorphous SiO₂/largely crystalline HfO₂ with an oxide layer of 75% Sn and 25% Lu", "family": "dipole layers between amorphous silica and largely crystalline hafnia", "design": {"dopant": "Lu", "codopant": "Sn", "share": 75}, "added_cations_1e14_per_cm2": {"Lu": 1.81, "Sn": 5.44}, "method": "Learned potentials made this structure. NEP89 quenched the two films, and PET-MAD relaxed them, and then, with every mass set to 25 u, melted the middle of the stack at 5000 K, held it at 3200 K for 4.5 ps, cooled it to 1400 K in 9 ps and then to 100 K, and relaxed it. r²SCAN at 500 eV (PAW, Γ point, dipole correction) then relaxed it for up to 12 steps, towards 0.12 eV/Å. Atoms tagged 0 stayed where the potentials put them, and those tagged 2 moved as one body. The undoped stacks' and crystalline oxides' values were calculated beforehand in the DFT code, with the same PAW files. A threshold shift is the vacuum step of a blank, which is the same stack with a layer of HfO₂, less this stack's.", "check_against_measurements": "This method missed its check: for six elements, differences between mean shifts were 0.32 V off, where 0.25 was allowed and predicting no change gives 0.44. That supports a large change's direction, and not its size. The other quantities are unchecked. No measured shift was compared for Lu. No measured shift was compared for Sn.", "limits": "There is no silicon channel, gate metal or fixed charge, and the layer was put at the interface by hand. The potentials have no explicit long-range electrostatics. PET-MAD's energies favour large dipoles more than r²SCAN's do, so it probably exaggerates differences between layers. The slab's free faces can set its gap. The melt's height is fixed by an assumed volume for each oxide, which the added thickness mostly repeats.", "note": "This is one small glass. Its step scatters from glass to glass by 0.6 to 1.2 V, depending on the layer, so only the mean of many is a prediction. A state's shares are as the DFT code divides it among the atoms, and another division would give other shares.", "zero_of_the_shifts": "The blank only adds HfO₂ to HfO₂, which should shift nothing, yet its vacuum step lies 0.26 ± 0.05 V from that of the stack with no layer, for an unknown cause. So the zero of these shifts is unsure by about that much, and those from the blank were mostly more negative than the measured ones. This layer's mean shift is negative from the blank and positive from the stack with no layer, so the calculation doesn't show which way it moves a threshold.", "threshold_shift_of_all_cells_V": {"mean": -0.09, "standard_error": 0.071, "cells": 122, "mean_from_the_stack_with_no_layer": 0.162}, "r2SCAN": {"vacuum_step_hafnia_less_silica_eV": -0.506, "slab_gap_eV": 1.058, "highest_filled_state_shares": {"Si": 0.0, "O": 0.96, "Hf": 0.04, "Lu": 0.0, "Sn": 0.0}, "lowest_empty_state_shares": {"Si": 0.04, "O": 0.55, "Hf": 0.0, "Lu": 0.01, "Sn": 0.4}, "threshold_shift_V": -0.115, "largest_force_left_eV_per_angstrom": 2.282, "dopants": {"Lu": {"effective_coordination_number": 4.67, "oxygen_bond_angstrom": 2.209, "share_of_its_oxygens_on_Si": 0.73, "share_of_its_oxygens_on_Hf": 0.27}, "Sn": {"effective_coordination_number": 5.35, "oxygen_bond_angstrom": 2.07, "share_of_its_oxygens_on_Si": 0.33, "share_of_its_oxygens_on_Hf": 0.67}}, "Si_O_Si_bridges": 41, "oxygens_on_one_Si": 14, "O_O_bonds": 0}, "structure_from_the_learned_potentials": {"cell_angstrom": [10.5, 10.5, 30.0], "elements": "Si O O Si Si O O O O Si O O O Si O Si O Si O O O O Si O Si Si Si Si O O Si O O O Si Si Si Si O O O O Si O O O Si O O O O O O O O Si O O O O O O O O O Si O Si O Si O Si O O O Hf O O Hf O Hf Hf Hf O O Hf Hf O Hf O O O Hf O Hf O O O O O Hf Hf O O Hf O Hf O O O O O O Hf Hf O O Hf O O O O O Hf O Hf O O O Hf O Hf O O O Hf Hf O O Hf O O O O O O O Lu Sn O O O O O Sn O O Sn Lu Sn O Sn Sn O O O O", "tags": "01111010111010101101110001110011001101001000010100111111110111100010000121221121212121122221121111212221221111211112212212112222221221121211212111111111111111111111111", "positions_angstrom": [[6.169, 8.598, 8.801], [1.039, 2.218, 14.582], [9.73, 3.166, 10.006], [9.568, 9.89, 11.393], [8.819, 4.842, 15.698], [3.147, 6.063, 7.042], [3.136, 5.227, 10.95], [7.966, 6.501, 6.299], [5.225, 8.625, 10.233], [7.123, 5.825, 11.609], [7.243, 8.472, 19.264], [3.481, 0.656, 8.462], [6.334, 2.814, 18.539], [1.668, 5.991, 7.732], [4.265, 5.835, 13.262], [1.436, 3.488, 6.433], [0.596, 9.81, 12.002], [1.294, 9.139, 15.453], [7.749, 8.847, 8.993], [9.504, 1.891, 16.162], [5.514, 0.787, 10.463], [10.405, 7.485, 13.32], [9.06, 3.06, 6.779], [9.16, 4.525, 7.423], [2.323, 1.757, 8.65], [9.819, 4.186, 11.273], [4.284, 4.771, 11.999], [1.823, 6.143, 10.758], [2.502, 4.258, 5.42], [5.231, 5.897, 5.642], [8.551, 7.681, 9.725], [8.373, 4.818, 11.548], [0.892, 1.212, 9.171], [1.892, 6.64, 9.212], [4.889, 9.932, 11.265], [1.153, 3.107, 13.245], [6.396, 6.218, 6.786], [1.066, 8.421, 12.714], [6.425, 4.864, 7.723], [9.197, 1.808, 7.812], [8.495, 9.854, 12.572], [5.918, 7.503, 7.642], [6.14, 3.351, 7.146], [2.119, 2.193, 7.097], [5.834, 2.175, 8.216], [3.023, 2.565, 9.891], [3.899, 4.96, 6.07], [2.811, 5.447, 16.554], [10.445, 3.09, 5.838], [4.702, 3.563, 6.397], [10.352, 9.675, 15.086], [3.499, 0.352, 11.573], [0.435, 5.318, 10.941], [1.781, 2.135, 12.124], [5.769, 4.99, 11.362], [3.218, 1.984, 11.445], [4.192, 3.122, 12.155], [9.263, 0.579, 10.303], [7.493, 2.953, 6.264], [7.818, 4.29, 14.594], [7.345, 6.82, 10.356], [2.077, 8.758, 14.004], [6.701, 1.769, 15.669], [9.209, 6.753, 8.63], [0.376, 6.528, 6.812], [5.028, 0.92, 8.88], [9.613, 8.398, 10.652], [9.854, 1.72, 9.295], [5.696, 10.062, 8.38], [9.309, 6.097, 7.182], [1.32, 4.409, 7.793], [0.319, 2.779, 15.914], [7.332, 10.046, 22.762], [5.167, 8.796, 20.848], [2.078, 2.31, 24.528], [5.582, 3.682, 23.052], [2.098, 9.873, 16.647], [5.418, 8.654, 17.503], [3.834, 6.266, 24.155], [3.155, 8.063, 18.671], [2.082, 3.68, 23.055], [5.656, 9.849, 19.22], [9.081, 8.932, 23.055], [8.866, 8.85, 17.208], [5.584, 5.12, 24.579], [9.066, 9.76, 19.239], [0.554, 7.177, 20.532], [7.33, 7.52, 22.571], [0.334, 6.267, 24.155], [0.329, 7.519, 22.571], [9.082, 7.562, 24.528], [7.421, 0.442, 18.539], [3.97, 1.864, 20.419], [5.583, 10.37, 24.578], [2.154, 4.357, 18.25], [3.787, 5.704, 18.902], [9.471, 5.932, 20.785], [9.089, 3.332, 21.048], [2.079, 7.56, 24.53], [8.564, 6.568, 18.471], [2.081, 8.931, 23.056], [7.333, 6.267, 24.154], [3.826, 7.519, 22.572], [6.854, 8.164, 15.177], [0.332, 1.018, 24.153], [0.332, 10.045, 22.765], [0.132, 1.919, 20.421], [0.529, 5.774, 18.403], [3.758, 0.248, 19.067], [4.091, 7.401, 15.236], [0.328, 2.269, 22.569], [2.117, 6.055, 20.862], [0.382, 0.368, 19.041], [9.358, 4.56, 19.167], [7.63, 6.82, 20.469], [9.082, 10.37, 24.578], [3.825, 2.269, 22.569], [4.096, 6.964, 17.213], [0.333, 4.796, 22.765], [2.082, 10.369, 24.579], [2.071, 1.578, 20.81], [5.579, 2.312, 24.524], [0.755, 3.678, 19.653], [3.744, 7.2, 20.487], [2.084, 5.119, 24.58], [3.832, 1.018, 24.153], [9.079, 2.312, 24.524], [3.832, 4.795, 22.765], [5.579, 7.561, 24.527], [9.082, 3.683, 23.053], [7.436, 4.802, 19.814], [7.332, 1.018, 24.151], [3.831, 10.045, 22.765], [8.872, 6.496, 15.828], [7.074, 6.764, 12.927], [5.581, 8.933, 23.054], [7.403, 2.169, 20.335], [7.327, 2.271, 22.568], [5.509, 3.39, 20.945], [7.155, 7.67, 17.164], [9.083, 5.12, 24.578], [9.195, 8.518, 20.889], [7.333, 4.798, 22.763], [8.986, 2.499, 18.875], [1.948, 4.472, 13.465], [5.229, 9.281, 12.714], [0.376, 8.398, 18.83], [2.335, 6.168, 14.584], [5.512, 4.587, 19.188], [1.389, 2.949, 17.1], [8.419, 4.264, 17.18], [5.607, 6.272, 20.522], [1.15, 7.543, 16.01], [2.053, 8.726, 20.898], [7.805, 2.188, 17.222], [10.378, 4.36, 15.514], [3.685, 3.254, 19.027], [5.459, 7.601, 13.803], [8.809, 8.572, 14.207], [10.163, 7.238, 17.297], [5.796, 0.868, 20.592], [7.289, 2.424, 13.868], [2.038, 9.766, 18.683], [8.893, 0.696, 20.715], [1.962, 7.423, 11.753], [5.9, 6.019, 17.476], [10.157, 3.4, 12.636]]}, "structure_after_r2SCAN": {"cell_angstrom": [10.5, 10.5, 30.0], "elements": "Si O O Si Si O O O O Si O O O Si O Si O Si O O O O Si O Si Si Si Si O O Si O O O Si Si Si Si O O O O Si O O O Si O O O O O O O O Si O O O O O O O O O Si O Si O Si O Si O O O Hf O O Hf O Hf Hf Hf O O Hf Hf O Hf O O O Hf O Hf O O O O O Hf Hf O O Hf O Hf O O O O O O Hf Hf O O Hf O O O O O Hf O Hf O O O Hf O Hf O O O Hf Hf O O Hf O O O O O O O Lu Sn O O O O O Sn O O Sn Lu Sn O Sn Sn O O O O", "tags": "01111010111010101101110001110011001101001000010100111111110111100010000121221121212121122221121111212221221111211112212212112222221221121211212111111111111111111111111", "positions_angstrom": [[6.169, 8.598, 8.801], [0.997, 1.99, 14.441], [9.689, 3.176, 9.955], [9.513, 9.996, 11.472], [8.826, 4.464, 15.451], [3.147, 6.063, 7.042], [3.21, 5.182, 10.89], [7.966, 6.501, 6.299], [5.217, 8.582, 10.207], [7.107, 5.743, 11.553], [6.961, 8.205, 19.125], [3.481, 0.656, 8.462], [6.02, 2.564, 18.314], [1.668, 5.991, 7.732], [4.243, 5.69, 13.21], [1.436, 3.488, 6.433], [0.511, 9.743, 12.003], [1.038, 9.002, 15.412], [7.749, 8.847, 8.993], [9.585, 1.638, 16.014], [5.5, 0.754, 10.478], [10.362, 7.317, 13.185], [9.06, 3.06, 6.779], [9.16, 4.525, 7.423], [2.323, 1.757, 8.65], [9.838, 4.15, 11.234], [4.32, 4.638, 11.949], [1.888, 6.079, 10.738], [2.502, 4.258, 5.42], [5.231, 5.897, 5.642], [8.487, 7.655, 9.742], [8.469, 4.893, 11.55], [0.892, 1.212, 9.171], [1.892, 6.64, 9.212], [4.858, 9.868, 11.233], [1.164, 2.937, 13.138], [6.396, 6.218, 6.786], [1.012, 8.329, 12.681], [6.425, 4.864, 7.723], [9.197, 1.808, 7.812], [8.552, 10.267, 12.82], [5.918, 7.503, 7.642], [6.14, 3.351, 7.146], [2.119, 2.193, 7.097], [5.834, 2.175, 8.216], [3.039, 2.56, 9.875], [3.899, 4.96, 6.07], [2.538, 5.261, 16.454], [10.445, 3.09, 5.838], [4.702, 3.563, 6.397], [10.086, 9.476, 14.944], [3.456, 0.242, 11.502], [0.525, 5.21, 10.941], [1.758, 1.982, 12.009], [5.818, 4.818, 11.335], [3.226, 1.885, 11.387], [4.165, 3.006, 12.134], [9.234, 0.628, 10.356], [7.493, 2.953, 6.264], [8.208, 3.521, 14.196], [7.289, 6.733, 10.286], [1.91, 8.73, 13.998], [6.98, 1.158, 15.274], [9.209, 6.753, 8.63], [0.376, 6.528, 6.812], [5.028, 0.92, 8.88], [9.254, 8.485, 10.887], [9.854, 1.72, 9.295], [5.696, 10.062, 8.38], [9.309, 6.097, 7.182], [1.32, 4.409, 7.793], [0.438, 2.564, 15.853], [7.034, 9.812, 22.63], [4.875, 8.548, 20.706], [1.781, 2.076, 24.396], [5.285, 3.448, 22.921], [1.749, 9.736, 16.639], [5.133, 8.45, 17.362], [3.536, 6.031, 24.023], [2.88, 7.841, 18.556], [1.784, 3.446, 22.923], [5.357, 9.609, 19.104], [8.784, 8.698, 22.923], [8.61, 8.574, 17.018], [5.287, 4.886, 24.447], [8.781, 9.507, 19.116], [0.238, 6.945, 20.426], [7.033, 7.286, 22.439], [0.036, 6.033, 24.023], [0.032, 7.285, 22.439], [8.784, 7.327, 24.396], [7.147, 0.154, 18.298], [3.687, 1.612, 20.321], [5.286, 10.136, 24.446], [1.914, 4.198, 18.216], [3.55, 5.493, 18.759], [9.163, 5.684, 20.598], [8.799, 3.099, 20.888], [1.781, 7.326, 24.398], [8.278, 6.271, 18.225], [1.784, 8.697, 22.925], [7.036, 6.032, 24.022], [3.529, 7.285, 22.44], [6.663, 7.939, 15.085], [0.034, 0.783, 24.021], [0.034, 9.81, 22.633], [-0.158, 1.68, 20.304], [0.22, 5.484, 18.179], [3.478, 0.011, 18.964], [3.844, 7.26, 15.122], [0.03, 2.034, 22.437], [1.806, 5.794, 20.616], [0.07, 0.121, 18.933], [9.065, 4.325, 18.994], [7.316, 6.58, 20.378], [8.784, 10.136, 24.447], [3.528, 2.034, 22.437], [3.829, 6.778, 17.098], [0.036, 4.562, 22.634], [1.785, 10.135, 24.447], [1.778, 1.326, 20.657], [5.282, 2.077, 24.392], [0.451, 3.422, 19.472], [3.463, 6.955, 20.372], [1.787, 4.884, 24.448], [3.535, 0.783, 24.021], [8.782, 2.077, 24.392], [3.535, 4.561, 22.633], [5.282, 7.327, 24.395], [8.785, 3.448, 22.921], [7.14, 4.558, 19.624], [7.035, 0.784, 24.02], [3.534, 9.81, 22.633], [8.752, 6.12, 15.474], [6.982, 6.7, 12.859], [5.284, 8.698, 22.922], [7.11, 1.96, 20.233], [7.03, 2.037, 22.436], [5.267, 3.137, 20.805], [6.862, 7.442, 17.077], [8.786, 4.886, 24.447], [8.882, 8.263, 20.753], [7.035, 4.563, 22.631], [8.69, 2.26, 18.695], [1.918, 4.298, 13.377], [5.199, 9.178, 12.673], [0.062, 8.129, 18.705], [2.114, 6.014, 14.53], [5.226, 4.338, 19.065], [1.452, 2.601, 17.05], [8.186, 3.908, 16.861], [5.321, 6.016, 20.402], [0.908, 7.387, 15.905], [1.756, 8.501, 20.743], [7.481, 1.883, 17.114], [10.458, 4.119, 15.519], [3.419, 3.07, 19.002], [5.268, 7.453, 13.733], [8.638, 8.155, 14.129], [9.884, 6.977, 17.136], [5.538, 0.63, 20.434], [8.583, 1.553, 14.097], [1.738, 9.522, 18.676], [8.568, 0.461, 20.544], [1.971, 7.379, 11.73], [5.617, 5.812, 17.318], [10.142, 3.21, 12.547]]}, "run_times": ["melt and quench of 2 cells with the learned potential PET-MAD, 64 runs (167 atoms): 2,305 to 6,877 s each on 4 vCPUs (AMD EPYC, Intel Xeon).", "r²SCAN relaxation, 128 runs (167 atoms): 154 to 1,148 s each on 16 vCPUs (AMD EPYC, Intel Xeon).", "HSE06 single point, 4 runs (167 atoms): 559 to 958 s each on 16 vCPUs (AMD EPYC, Intel Xeon)."]}